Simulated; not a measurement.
{"formula": "KNO2", "space_group": "P2_1/c", "property": "Bader charges", "method": {"name": "r²SCAN, with Bader's analysis of the density", "program": "our DFT code", "known_error": "In our tests on over 100 crystals, our DFT code's and VASP's mean charges of an element differed by 0.01 e in the median, and by about 0.3 e at most, in perchlorates, where our DFT code's match a calculation with all the electrons."}, "notes": ["A Bader charge is not an oxidation state: in a salt it's usually smaller, and in an alloy it also counts how the atoms share the space.", "Our own script averages the atoms' charges, and gives any maximum of the density on a bond between two like atoms of a non-metal or metalloid to those atoms.", "The remaining notes are on the crystal's structure and ground state.", "The gap in r²SCAN is typically 20 to 30% too narrow, by our tests."], "values": {"mean_charges_e": {"K": 0.89, "N": 0.47, "O": -0.68}, "mean_basin_volumes_Å3": {"K": 20.8, "N": 12.9, "O": 17.9}}, "structure": {"cell": {"a": 4.384, "b": 9.725, "c": 6.925, "beta": 107.47}, "sites": [["K", "4e", 0.0842, 0.1384, 0.285], ["N", "4e", 0.4275, 0.5909, 0.6806], ["O", "4e", 0.2965, 0.0888, 0.6953], ["O", "4e", 0.3461, 0.7029, 0.5892]], "relaxed_in": "r²SCAN", "starting_structure": "a calculated one from the Materials Project"}, "ground_state": {"method": "r²SCAN", "program": "our DFT code", "energy_above_hull_meV_per_atom": 16, "magnetic_order": "none"}, "run_times": {"this_property": ["Our DFT code, r²SCAN single point with Bader charges (16 atoms, 144 k-points): 8 s on 16 vCPUs (AMD EPYC)."]}}